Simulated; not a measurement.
{"material": "GaN with In on 8.33% of the cation sites, as a (0001) film at -1% biaxial strain", "series": ["GaN with 4 X on cation sites, in a cell of 48 formula units, as a film at -1% strain: the element X changes", "GaN with 4 In on cation sites, in a cell of 48 formula units, as a film: the strain changes", "GaN with n In on cation sites, in a cell of 48 formula units, as a film at -1% strain: the number n changes"], "method": "Plane-wave PAW DFT in our DFT code, with static nuclei, in a neutral periodic cell of 48 formula units, Ga44In4N48. Structures were searched with the learned potential PET-MAD, which also proposed the steps, and relaxed on r²SCAN+rVV10's forces at the k-point (¼, ¼, ¼). Values in r²SCAN, PBEsol and LDA are each relaxed again in that functional, on its own lattice, and HSE06's are single points on the r²SCAN+rVV10 structures. Energies, gaps and charges are taken on four k-points that include Γ, after a search for lower electronic states, which also tries spin in the main method, and in the others if the gap is narrow. A gap is between the last filled and the first empty level there, a defect's included. The smooth cutoff is centred at 570 eV, or 510 eV in HSE06. The film is a bulk cell with no surfaces, whose plane is held at this strain from the same composition's stress-free wurtzite phase (positive is tensile). Its height is free. The cations are in one fixed quasi-random arrangement. Coordinations are Hoppe's effective ones, with their weighted bond lengths. The layered structure is the wurtzite's own cell, relaxed with each column's mean buckling held at zero, so it needn't be a minimum. Two cells' levels are lined up by the mean electrostatic potential at their N atoms. There is no vibrational, surface or interface energy.", "known_errors": ["The checks against measurements give mean differences, for r²SCAN+rVV10 unless another method is named. Our marks were set beforehand. A value's is in brackets, and changes between compositions or stresses have to be within 50% of their size, with 80% going the right way.", "The lattice constant a, against AlScN and GaScN films: 0.8% off on 13 values (mark 1%); the changes are 31% off; 9 of 9 go the right way. This met our marks.", "The ratio c/a, against AlScN, AlBN, GaScN and ZnMgO films: 0.9% off on 20 values (mark 1.5%); the changes are 33% off; 12 of 12 go the right way. This met our marks.", "The HSE06 gap, against AlScN, AlBN, AlYN and ZnMgO films: 12% off on 13 values (mark 10%); the changes are 39% off; 7 of 8 go the right way. This missed our marks.", "The dopant's share past which rock salt is lower than wurtzite, against where it first appears in films: 33% off on 4 values (mark 25%). This missed our marks. It's 49% against 35 to 40% in AlScN, 37% against 58% in ZnMgO, and 19% against 30% in AlCrN.", "Other dopants weren't checked, nor the effects of vacancies or strain.", "VASP's r²SCAN+rVV10 differs by 1% on 7 energies (of 339 meV per formula unit on average).", "In undoped crystals, on 33 energies (of 350 meV per formula unit on average), the differences from the RPA are 3% for r²SCAN+rVV10, 5% for r²SCAN, 9% for PBEsol, 6% for LDA and 4% for HSE06.", "A doped cell's stress-free phases are searched twice, the second time harder. So a lower form may remain.", "Another quasi-random arrangement of the dopants changed 36 energies between phases by 5% on average, and 27 meV per formula unit at most."], "energy_over_the_wurtzite_phase_meV_per_formula_unit": {"layered hexagonal (held flat)": {"r²SCAN+rVV10": 620.2, "r²SCAN": 604.2, "PBEsol": 590.0, "LDA": 622.3, "HSE06": 614.1, "methods_agree_on_the_sign": "yes"}}, "lowest_of_these": {"r²SCAN+rVV10": "wurtzite", "r²SCAN": "wurtzite", "PBEsol": "wurtzite", "LDA": "wurtzite", "HSE06": "wurtzite"}, "changes": {"from": "GaN with In on 8.33% of the cation sites, as a (0001) film at 0% biaxial strain", "the layered hexagonal (held flat) phase's energy over the wurtzite phase's, in meV per formula unit": {"r²SCAN+rVV10": 52.0, "r²SCAN": 46.1, "PBEsol": 48.0, "LDA": 52.3, "HSE06": 47.8, "methods_agree_on_the_sign": "yes"}, "the wurtzite phase's gap, in eV": {"r²SCAN+rVV10": 0.04, "r²SCAN": 0.03, "PBEsol": 0.03, "LDA": 0.02, "HSE06": 0.04, "methods_agree_on_the_sign": "too close to tell"}, "the wurtzite phase's last filled and first empty levels, in eV": {"HSE06": [0.03, 0.07]}}, "phases": {"wurtzite": {"search": "PET-MAD relaxed 17 starts, of which 17 kept this phase, and r²SCAN+rVV10 refined 1.", "r²SCAN+rVV10": {"a_A": 3.175, "c_A": 5.244, "c_over_a": 1.652, "mean_u": 0.3744, "least_and_most_buckling_of_a_column_A": [0.58, 0.7], "volume_per_cation_site_A3": 22.89, "by_element": {"Ga": {"coordination": 4.0, "bond_A": 1.939, "bader_charge_e": 1.67}, "In": {"coordination": 4.0, "bond_A": 2.103, "bader_charge_e": 1.58}, "N": {"coordination": 3.9, "bond_A": 1.947, "bader_charge_e": -1.66}}, "mean_stress_in_the_plane_GPa": -4.5}, "r²SCAN": {"a_A": 3.182, "c_A": 5.254}, "PBEsol": {"a_A": 3.18, "c_A": 5.256}, "LDA": {"a_A": 3.15, "c_A": 5.21}, "gap_eV": {"r²SCAN+rVV10": 2.09, "r²SCAN": 2.08, "PBEsol": 1.63, "LDA": 1.84, "HSE06": 2.97}}, "layered hexagonal (held flat)": {"r²SCAN+rVV10": {"a_A": 3.175, "c_A": 5.265, "c_over_a": 1.658, "mean_u": 0.5, "least_and_most_buckling_of_a_column_A": [0.0, 0.0], "volume_per_cation_site_A3": 22.98, "by_element": {"Ga": {"coordination": 3.1, "bond_A": 1.83, "bader_charge_e": 1.69}, "In": {"coordination": 3.6, "bond_A": 2.055, "bader_charge_e": 1.66}, "N": {"coordination": 3.0, "bond_A": 1.836, "bader_charge_e": -1.68}}, "mean_stress_in_the_plane_GPa": -22.6}, "r²SCAN": {"a_A": 3.182, "c_A": 5.361}, "PBEsol": {"a_A": 3.18, "c_A": 5.296}, "LDA": {"a_A": 3.15, "c_A": 5.228}, "gap_eV": {"r²SCAN+rVV10": 2.33, "r²SCAN": 2.28, "PBEsol": 1.82, "LDA": 2.09, "HSE06": 3.19}, "last_filled_and_first_empty_levels'_shifts_from_the_wurtzite_phase_eV": {"HSE06": [-0.1, 0.12]}}}, "r²SCAN+rVV10_structure_of_the_wurtzite_phase": {"cell_A": [[9.524, 0.0, 0.0], [0.0, 10.997, 0.0], [0.0, 0.0, 10.489]], "fractional_positions": {"Ga": "0.9992 0.0013 0.9998; 0.1656 0.2501 0.9996; 0.0010 0.1668 0.2499; 0.1630 0.4162 0.2471; 0.9964 0.9999 0.4995; 0.1627 0.2510 0.4998; 0.0000 0.1670 0.7492; 0.1623 0.4168 0.7537; 0.9987 0.5004 0.9998; 0.1650 0.7498 0.0003; 0.0017 0.6667 0.2498; 0.1635 0.9161 0.2464; 0.9960 0.4992 0.4999; 0.1622 0.7514 0.4993; 0.0006 0.6659 0.7493; 0.1631 0.9162 0.7539; 0.3326 0.0001 0.0004; 0.5006 0.2472 0.0038; 0.3309 0.1687 0.2474; 0.5019 0.4122 0.2474; 0.5041 0.2474 0.4961; 0.3315 0.1649 0.7529; 0.3313 0.5013 0.0048; 0.4988 0.7510 0.9969; 0.3307 0.6711 0.2477; 0.5001 0.9191 0.2465; 0.5023 0.7522 0.5039; 0.3297 0.6712 0.7532; 0.5016 0.9168 0.7536; 0.6679 0.0002 0.9997; 0.8336 0.2494 0.9994; 0.6685 0.1650 0.2496; 0.8357 0.4126 0.2498; 0.6712 0.9985 0.4993; 0.8336 0.2489 0.4993; 0.6682 0.1626 0.7490; 0.8367 0.4157 0.7502; 0.6692 0.4988 0.0008; 0.8360 0.7516 0.9968; 0.8363 0.9193 0.2491; 0.6732 0.4985 0.5013; 0.8356 0.7508 0.5034; 0.6695 0.6690 0.7501; 0.8350 0.9175 0.7501", "In": "0.3327 0.0001 0.4999; 0.5009 0.4143 0.7537; 0.3320 0.5014 0.4956; 0.6670 0.6678 0.2510", "N": "0.0004 0.0028 0.1853; 0.1652 0.2508 0.1848; 0.9990 0.1650 0.4369; 0.1514 0.4118 0.4308; 0.0003 0.0012 0.6866; 0.1670 0.2507 0.6876; 0.9999 0.1669 0.9356; 0.1657 0.4169 0.9401; 0.9980 0.5009 0.1856; 0.1648 0.7499 0.1853; 0.9982 0.6647 0.4371; 0.1521 0.9125 0.4308; 0.9999 0.4998 0.6866; 0.1644 0.7523 0.6865; 0.0005 0.6658 0.9352; 0.1650 0.9165 0.9398; 0.3312 0.0015 0.1884; 0.5006 0.2456 0.1884; 0.3317 0.1803 0.4315; 0.5149 0.4116 0.4336; 0.3316 0.9975 0.7017; 0.4997 0.2352 0.6813; 0.3330 0.1675 0.9391; 0.4989 0.4158 0.9543; 0.3331 0.5009 0.1928; 0.4886 0.7569 0.1799; 0.3335 0.6830 0.4324; 0.5139 0.9123 0.4313; 0.3204 0.5071 0.6961; 0.4993 0.7504 0.6907; 0.3318 0.6671 0.9389; 0.5008 0.9181 0.9388; 0.6685 0.9997 0.1855; 0.8348 0.2475 0.1861; 0.6698 0.1636 0.4358; 0.8342 0.4141 0.4358; 0.6680 0.9971 0.6864; 0.8329 0.2494 0.6865; 0.6667 0.1667 0.9361; 0.8340 0.4155 0.9361; 0.6695 0.4879 0.1840; 0.8464 0.7572 0.1813; 0.6681 0.6661 0.4521; 0.8341 0.9149 0.4360; 0.6795 0.5052 0.6855; 0.8362 0.7520 0.6894; 0.6673 0.6665 0.9384; 0.8338 0.9180 0.9357"}}, "run_times": ["one phase's search with PET-MAD, and its r²SCAN+rVV10 relaxations in our DFT code (96 atoms): 169 s on 4 vCPUs (AMD EPYC).", "one phase's search with PET-MAD, and its r²SCAN+rVV10 relaxations in our DFT code (96 atoms): 137 s on 8 vCPUs (AMD EPYC).", "one phase's r²SCAN+rVV10 relaxations in our DFT code as a clamped film, with starts and steps from PET-MAD (96 atoms): 111 s on 8 vCPUs (Intel Xeon).", "one route's r²SCAN+rVV10 relaxations and elastic bands in our DFT code, with starts and steps from PET-MAD (96 atoms): 639 s on 8 vCPUs (AMD EPYC 9755).", "r²SCAN+rVV10 single points in our DFT code, with a search for lower electronic states and Bader charges (96 atoms): 473 s on 8 vCPUs (AMD EPYC 9755).", "the phases, bands and saddle relaxed again in r²SCAN, in our DFT code, with steps from PET-MAD (96 atoms): 1,037 s on 8 vCPUs (AMD EPYC 9755).", "r²SCAN single points in our DFT code, with a search for lower electronic states (96 atoms): 109 s on 8 vCPUs (AMD EPYC 9755).", "the phases, bands and saddle relaxed again in PBEsol, in our DFT code, with steps from PET-MAD (96 atoms): 547 s on 8 vCPUs (AMD EPYC 9755).", "PBEsol single points in our DFT code, with a search for lower electronic states (96 atoms): 128 s on 8 vCPUs (Intel Xeon 6975P-C).", "the phases, bands and saddle relaxed again in LDA, in our DFT code, with steps from PET-MAD (96 atoms): 550 s on 8 vCPUs (AMD EPYC 9755).", "LDA single points in our DFT code, with a search for lower electronic states (96 atoms): 66 s on 8 vCPUs (AMD EPYC 9755).", "HSE06 single points in our DFT code, with a search for lower electronic states (96 atoms): 31 s on one H100."]}